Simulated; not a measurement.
{"formula": "CeAuZn", "space_group": "Pnma", "property": "magnetic moments under pressure", "method": {"name": "r²SCAN, from cells of slightly less and more volume with the shape and atoms relaxed, at 0 K", "program": "dft", "known_error": "In our tests of r²SCAN on three strongly magnetic metals, the net moment's fall with pressure was within 12% of the measured one in two of them, but three times too small in YFe₂, and in 29 crystals whose d ln m/d ln V was 1 or more, another meta-GGA found no magnetic order in half, and typically differed by a factor of two in the rest."}, "notes": ["The values leave out spin–orbit coupling.", "The remaining notes are on the crystal's structure and ground state.", "r²SCAN leaves the 4f electron of trivalent Ce at the Fermi level, which can make an insulator a metal. A partly filled 4f shell has several states in r²SCAN, and a calculation can end in one that is up to 0.1 eV per atom above the lowest.", "r²SCAN can give a metal moments that are too large, or that the real one lacks, and can choose the wrong order."], "caution": "The crystal's structure or ground state is in some doubt; see the notes after the results.", "values": {"log_moment_slope_with_log_volume": 0.51, "hydrostatic_bulk_modulus_GPa": 69.1}, "structure": {"cell": {"a": 7.126, "b": 4.628, "c": 7.985}, "sites": [["Ce", "4c", 0.0074, 0.25, 0.2191], ["Au", "4c", 0.2785, 0.25, 0.9126], ["Zn", "4c", 0.1975, 0.25, 0.5812]], "relaxed_in": "r²SCAN", "starting_structure": "a calculated one from the Materials Project"}, "ground_state": {"method": "r²SCAN", "program": "dft", "energy_above_hull_meV_per_atom": 0, "magnetic_order": "antiferromagnetic", "kind_of_order_is_decided_in_this_method": false}, "notes_on_the_results": {"notes": ["With 2% less and more volume (steps of 0.02 in ln V), and the shape and atoms relaxed, in the same magnetic order, the pressure changes by +1.46 and −1.31 GPa, which is a bulk modulus of 69.1 GPa. Each 1% of volume changes a by 0.68%, b by 0.15% and c by 0.17%.", "The integral of the spin density's size, which is 0.38 μB per atom, changes by −1.10% when squeezed and by +0.96% when stretched, so d ln m/d ln V is 0.51.", "The remaining notes are on the crystal's structure and ground state.", "Learned potentials relaxed some other structures of this formula and put them higher, and DFT didn't calculate them, so one may still be lower.", "The magnetic order is undecided, since the lowest states are too close to rank with confidence."]}, "run_times": {"this_property": ["r²SCAN relaxation in a fixed cell, 6 runs (12 atoms, 350 k-points, spin-polarised): from 6.6 min (2 steps) to 11 min (4 steps) on 16 vCPUs (AMD EPYC), summing to 54 min."]}}